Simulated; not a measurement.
{"formula": "YMgB14", "space_group": "Imma", "property": "relaxed structure and formation energy", "method": {"name": "r²SCAN", "program": "dft", "known_error": "On alloys and other crystals with few anions or none in our tests, it missed measured formation enthalpies by 0.05 eV per atom and volumes by 1.5% on average. Its competing phases and elements may have used any of our builds. Put on one zero, their energies agreed within 0.13 meV per atom in nine of ten, but about one magnetic run in fifty ended in another state."}, "notes": ["A learned potential took the relaxation's first steps, and DFT finished it. No distortion of lower symmetry was looked for, except any that an order of spins or orbitals brings, so the crystal may be unstable against one.", "The hull is built from a list of measured and predicted phases of these elements, in the same method. Most of those were relaxed by a learned potential and then loosely by DFT, which in a few left the potential's cell as it was.", "In our tests the cohesive energies of 22 transition metals missed by 0.4 eV per atom on average, and a compound carries its elements' errors in proportion.", "The states at the Fermi level are averaged over about 0.1 eV.", "A label such as B1 counts that element's sites, in the structure's order.", "The formation energy is relative to hcp Y (ferromagnetic in r²SCAN, unlike the real metal; the moments lower that metal by about 40 meV per Y atom), hcp Mg and α-rhombohedral B.", "Our list of phases has no other structure of this formula, so none was compared."], "structure": {"cell": {"a": 5.928, "b": 10.625, "c": 8.242}, "sites": [["Y", "4e", 0, 0.25, 0.6417], ["Mg", "4c", 0.25, 0.25, 0.25], ["B", "8h", 0, 0.0842, 0.1704], ["B", "8h", 0, 0.1363, 0.3753], ["B", "8h", 0, 0.1668, 0.9698], ["B", "16j", 0.1593, 0.061, 0.839], ["B", "16j", 0.248, 0.0769, 0.0466]], "relaxed_in": "r²SCAN", "before_relaxation": {"source": "a calculated one from the Alexandria database", "space_group": "Imma", "cell": {"a": 5.937, "b": 10.653, "c": 8.257}, "sites": [["Y", "4e", 0, 0.25, 0.6414], ["Mg", "4c", 0.25, 0.25, 0.25], ["B", "8h", 0, 0.084, 0.1704], ["B", "8h", 0, 0.1354, 0.3755], ["B", "8h", 0, 0.1666, 0.9697], ["B", "16j", 0.1595, 0.0609, 0.8388], ["B", "16j", 0.2478, 0.077, 0.0463]]}}, "values": {"formation_energy_eV_per_atom": -0.248, "energy_above_hull_meV_per_atom": 41, "cohesive_energy_eV_per_atom": 6.03, "band_gap_eV": 0.0, "states_at_fermi_level_per_eV_per_atom": 0.11, "unenhanced_sommerfeld_coefficient_mJ_per_K2_per_mol_of_atoms": 0.26, "density_g_per_cm3": 3.39, "volume_Å3_per_atom": 8.11, "magnetic_order": "none", "dimensions_of_bonding": 3, "is_polar": false, "nearest_neighbours_Å": {"B–B": 1.74, "Mg–B": 2.17, "Y–B": 2.51}, "neighbours": {"Y": "16 B at 2.51 to 2.85 Å and 2 Y at 3.46 Å [4 more B at 3.23 Å]", "Mg": "12 B (4 at 2.17, 4 at 2.39 and 4 at 2.49 Å) [4 more B at 2.88 Å]", "B1": "6 B at 1.78 to 1.87 Å and 2 Mg at 2.39 Å", "B2": "3 B (2 at 1.74 and 1 at 1.78 Å), 2 Mg at 2.17 Å and 1 Y at 2.51 Å", "B3": "6 B at 1.77 to 1.87 Å and 1 Y at 2.84 Å", "B4": "6 B at 1.80 to 1.89 Å and 2 Y at 2.75 and 2.85 Å", "B5": "6 B at 1.74 to 1.86 Å, 1 Mg at 2.49 Å and 1 Y at 2.83 Å"}, "shortest_distances_of_other_pairs_Å": {"Mg–Mg": 2.96, "Y–Mg": 3.55}, "lowest_mixture_of_other_formulas": [{"formula": "MgB7", "space_group": "Imma", "share_of_atoms": 0.5, "formation_energy_eV_per_atom": -0.16, "structure_is_from": "the Materials Project"}, {"formula": "YB12", "space_group": "Fm-3m", "share_of_atoms": 0.305, "formation_energy_eV_per_atom": -0.265, "structure_is_from": "the Materials Project"}, {"formula": "YB4", "space_group": "P4/mbm", "share_of_atoms": 0.195, "formation_energy_eV_per_atom": -0.66, "structure_is_from": "the Materials Project"}], "energy_above_that_mixture_meV_per_atom": 41}, "notes_on_the_results": {"notes": ["No lower state came from starting with parallel or opposed spins.", "Its Fermi level lies about 1.6 eV above a gap of about 0.6 eV, with 2 electrons between them for every 32 atoms."]}, "run_times": {"relaxation_and_ground_state": ["The learned potential PET-MAD, first guess at the structure, which DFT may not use (32 atoms): 18 s on 4 vCPUs (AMD EPYC).", "r²SCAN single point (32 atoms, 45 k-points, spin-polarised): 18 s on 4 vCPUs (AMD EPYC).", "r²SCAN single point, 11 runs: from 5 s (32 atoms, 144 k-points, light settings) to 21 s (64 atoms, 80 k-points, spin-polarised, light settings) on 16 vCPUs (AMD EPYC), summing to 2.3 min.", "r²SCAN relaxation (32 atoms, 160 k-points, 7 steps): 11 s on 16 vCPUs (AMD EPYC).", "r²SCAN single point with band energies (32 atoms, 192 k-points, bands at 136 k-points): 14 s on 16 vCPUs (AMD EPYC).", "Together these used 45 vCPU-minutes."]}}